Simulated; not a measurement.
{"formula": "La3CoAl2O9", "space_group": "P-3m1", "property": "refractive index and optical absorption", "method": {"name": "r²SCAN+U by independent particles, moved to HSE06's gap, without excitons, local fields, phonons or spin–orbit coupling", "program": "dft"}, "notes": ["r²SCAN+U misplaces the f levels of La, so the transitions from or to them are unreliable.", "The onsets share the error of HSE06's gap. In our tests on eight compounds of Cr, Fe, Co or Ni without moments, HSE06's gap was always wider than the measured one, by 0.5 to 2.3 eV, about as much as it lay above plain r²SCAN's.", "The remaining notes are on the crystal's structure and ground state.", "In a compound of low-spin Fe, Co or Ni without moments, the gap in r²SCAN+U can be too wide as well as too narrow."], "caution": "Some of these results are doubtful; see the notes after them.", "structure": {"cell": {"a": 5.355, "c": 6.561}, "sites": [["La", "1a", 0, 0, 0], ["La", "2d", "1/3", "2/3", 0.3386], ["Co", "1b", 0, 0, 0.5], ["Al", "2d", "1/3", "2/3", 0.8378], ["O", "3e", 0.5, 0, 0], ["O", "6i", 0.1676, 0.8324, 0.6678]], "relaxed_in": "r²SCAN+U (U = 2.3 eV on Co)", "starting_structure": "a calculated one from the Alexandria database"}, "values": {"refractive_index_at_long_wavelengths": 2.11, "electronic_permittivity": 4.46, "refractive_index_at_589_nm": 2.16, "birefringence_at_long_wavelengths": 0.002, "birefringence_at_589_nm": 0.002, "abbe_number": 35, "onset_of_direct_absorption_at_1_per_μm_eV": 4.52, "onset_above_band_gap_eV": 0.13, "onset_of_direct_absorption_at_10_per_μm_eV": 5.04, "direct_absorption_at_589_nm_per_μm": 0, "efficiency_of_an_ideal_solar_cell_0.5_μm_thick_by_direct_absorption_percent": 0.0}, "ground_state": {"method": "r²SCAN+U", "program": "dft", "energy_above_hull_meV_per_atom": 3, "magnetic_order": "none"}, "notes_on_the_results": {"notes": ["The shift to HSE06's gap, of 1.36 eV, is probably set by d or f levels. It would then be false for the other transitions, and this spectrum far from the real one.", "Every transition is moved up by 1.36 eV, which makes the least direct gap 4.40 eV, as in HSE06. That is also its band gap, to within 0.02 eV.", "The transition across r²SCAN+U's least direct gap, at L, is forbidden or nearly so: its Kane energy 2|p|²/m is under 0.01 eV. The first transition at that point whose mean Kane energy is 1 eV or more lies 2.99 eV higher.", "The polarisations' onsets lie close together: their spread, from where one reaches 1 per μm to where all do, is 0.05 eV.", "Up to 11 eV, the mean ε₂, smoothed by 0.1 eV, has peaks of 2.6 at 5.7 eV, 6.8 at 7.5 eV and 6.2 at 9.2 eV.", "If this gap lies between the filled and the empty d levels of Co, HSE06 may overstate it, since in pyrite it sets such levels over 1 eV farther apart than GW does (Zhang and Jiang, 2021, Front. Chem. 9, 747972). The onsets would then be too high, and the index too low."], "on_the_method": {"known_error": "In our test on pyrite, in which so large a shift was set by d levels, this method put the edge of absorption over 1 eV too high."}}, "run_times": {"this_property": ["HSE06 single point with band energies (15 atoms, 36 k-points, bands at 4 k-points): 14 s on 16 vCPUs (AMD EPYC).", "r²SCAN+U single point with independent-particle optics (15 atoms, 288 k-points, 135 bands, k·p interpolation between the k-points): 77 s on 4 vCPUs (AMD EPYC).", "r²SCAN+U single point with independent-particle optics (15 atoms, 288 k-points, 1 k-point for the optics, 64 empty bands): 31 s on 4 vCPUs (AMD EPYC).", "Together these used 11 vCPU-minutes."]}}